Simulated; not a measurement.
{"formula": "MnPtI6", "space_group": "P-31m", "property": "relaxed structure and formation energy", "method": {"name": "r²SCAN+U+rVV10 (U = 1.7 eV on Mn)", "program": "our DFT code", "known_error": "On oxides and halides with a U in our tests, it missed measured formation enthalpies by 0.03 eV per atom and volumes by 2% on average. Its competing phases and elements may have used any of our builds. Put on one zero, their energies agreed within 0.13 meV per atom in nine of ten, but about one magnetic run in fifty ended in another state."}, "notes": ["A learned potential took the relaxation's first steps, and DFT finished it. No distortion of lower symmetry was looked for, except any that an order of spins or orbitals brings, so the crystal may be unstable against one.", "The values with spin–orbit coupling rest on a further run, with no atom moved and the spins started along c. All the others leave it out. In our tests on six compounds, our DFT code and VASP differed by 0.01 eV per atom on average in the coupling's effect on the formation energy.", "The hull is built from a list of measured and predicted phases of these elements, in the same method. Most of those were relaxed by a learned potential and then loosely by DFT, which in a few left the potential's cell as it was.", "The energies of the metals with a U, and of O₂, F₂ and Cl₂, each have a shift that is fitted to measured formation enthalpies.", "The formation energy is relative to Mn's fitted energy, fcc Pt and solid I₂.", "Our list of phases has no other structure of this formula, so none was compared.", "Its gap is called direct or indirect in the zone of the magnetic cell, which is twice as large as the crystal's primitive cell and folds its bands.", "In our tests on five chlorides and bromides, the gap in r²SCAN with a U was up to 1.5 eV too narrow.", "With spin–orbit coupling a gap in r²SCAN+U+rVV10 is usually too narrow, so it needn't be nearer the real one than the gap without.", "r²SCAN+U+rVV10 can choose the wrong magnetic order, or give one to a crystal that really has none."], "caution": "Some of these results are doubtful; see the notes after them.", "structure": {"cell": {"a": 6.979, "c": 6.906}, "sites": [["Mn", "1a", 0, 0, 0], ["Pt", "1b", 0, 0, 0.5], ["I", "6k", 0.3135, 0, 0.2709]], "relaxed_in": "r²SCAN+U+rVV10 (U = 1.7 eV on Mn)", "before_relaxation": {"source": "a calculated one from the Alexandria database", "space_group": "P-31m", "cell": {"a": 7.545, "c": 6.963}, "sites": [["Mn", "1a", 0, 0, 0], ["Pt", "1b", 0, 0, 0.5], ["I", "6k", 0.2893, 0, 0.2684]]}}, "values": {"formation_energy_eV_per_atom": -0.386, "energy_above_hull_meV_per_atom": 36, "band_gap_eV": 1.0, "gap_is_direct": false, "least_direct_gap_eV": 1.06, "density_g_per_cm3": 5.77, "volume_Å3_per_atom": 36.41, "magnetic_order": "antiferromagnetic", "kind_of_order_is_decided_in_this_method": true, "net_moment_μB_per_formula_unit": 0.0, "formation_energy_with_spin_orbit_eV_per_atom": -0.369, "band_gap_with_spin_orbit_eV": 0.73, "dimensions_of_bonding": 1, "is_polar": false, "nearest_neighbours_Å": {"Pt–I": 2.7, "Mn–I": 2.88}, "neighbours": {"Mn": "6 I at 2.88 Å [MnI₆ octahedron, angles 82 to 98°]", "Pt": "6 I at 2.70 Å [PtI₆ octahedron]", "I": "1 Pt at 2.70 Å and 1 Mn at 2.88 Å (Pt–I–Mn 76°)"}, "shortest_distances_of_other_pairs_Å": {"Mn–Pt": 3.45}, "lowest_mixture_of_other_formulas": [{"formula": "PtI4", "space_group": "Pbca", "share_of_atoms": 0.625, "formation_energy_eV_per_atom": -0.167, "structure_is_from": "the Materials Project"}, {"formula": "MnI2", "space_group": "P-3m1", "share_of_atoms": 0.375, "formation_energy_eV_per_atom": -0.848, "structure_is_from": "the Materials Project"}], "energy_above_that_mixture_meV_per_atom": 36}, "notes_on_the_results": {"notes": ["Through its 6 I, Mn shares faces with 2 Pt. Through its 6 I, Pt shares faces with 2 Mn.", "The strongest bonds, judged by their lengths, form chains, and the shortest contact between those is I–I at 4.10 Å.", "Occupations of the d shells' natural orbitals, out of 1 for each spin, with U = 1.7 eV on Mn: Mn, majority 1.00 × 3, 0.99 × 2 and minority 0.12 × 2, 0.03, 0.02 × 2.", "Its band edges weren't searched for again with spin–orbit coupling, so its gap with that may be too wide."]}, "run_times": {"relaxation_and_ground_state": ["The learned potential PET-OMat, first guess at the structure, which DFT may not use (8 atoms): 9 s on 4 vCPUs (AMD EPYC).", "Our DFT code, r²SCAN+U+rVV10 single point, 6 runs (8 atoms, spin-polarised): from 17 s to 28 s (both of those: 96 k-points, light settings) on 4 vCPUs (Intel Xeon), summing to 2.2 min.", "Our DFT code, r²SCAN+U+rVV10 single point, 7 runs (spin-polarised): from 14 s to 20 s (both of those: 16 atoms, 48 k-points, light settings) on 16 vCPUs (Intel Xeon), summing to 1.9 min.", "Our DFT code, r²SCAN+U+rVV10 relaxation, 4 runs (spin-polarised): from 15 s (8 atoms, 36 k-points, 7 steps) to 21 s (8 atoms, 150 k-points, 2 steps) on 16 vCPUs (Intel Xeon), summing to 69 s.", "Our DFT code, r²SCAN+U+rVV10 single point with band energies, 4 runs (16 atoms, spin-polarised): from 20 s (12 k-points, bands at 10 k-points) to 55 s (75 k-points, bands at 30 k-points) on 16 vCPUs, summing to 2.6 min.", "Our DFT code, r²SCAN+U+rVV10+SOC single point with band energies (16 atoms, 12 k-points, bands at 10 k-points): 32 s on 16 vCPUs (Intel Xeon).", "Together these used 1.8 vCPU-hours."]}}